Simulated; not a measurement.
{"formula": "LaY4Sc2", "space_group": "P1", "property": "magnetic ground state among collinear orders", "method": {"name": "r²SCAN", "program": "dft", "known_error": "On metals with no moment on V to Ni or in an f shell in our tests, it told rightly whether a magnet has a net moment or is an antiferromagnet in 4 of 7, gave moments to 7 of 18 that have no magnetic order, and made weak magnets' moments several times too large. Its competing phases and elements may have used any of our builds. Put on one zero, their energies agreed within 0.13 meV per atom in nine of ten, but about one magnetic run in fifty ended in another state."}, "notes": ["The moments are spins alone, and a site's is that within a sphere whose radius is about 0.4 of its atom's shortest bond.", "A label such as La1 counts that element's sites, in the structure's order."], "caution": "Some of these results are doubtful; see the notes after them.", "values": {"magnetic_order": "antiferromagnetic", "kind_of_order_is_decided_in_this_method": false, "net_moment_μB_per_formula_unit": 0.0, "site_moments_μB": {"La1": [0.19, -0.19], "La2": [0.1, -0.1], "Y1": [0.12, -0.12], "Y2": [0.09, -0.09], "Y4": [0.22, -0.22], "Y5": [0.16, -0.16], "Y6": [0.09, -0.09], "Y7": [0.11, -0.11], "Y8": [0.17, -0.17], "Sc1": [0.19, -0.19], "Sc2": [0.07, -0.07], "Sc3": [0.05, -0.05], "Sc4": [0.18, -0.18]}, "list_of_orders": [{"order": "the ground state's order (spins opposed in all of the Sc4–Y8 pairs at 3.29 Å)", "energy_meV_per_magnetic_atom": -0.6}, {"order": "spins opposed in all of the Sc2–Y5 pairs at 3.28 Å, all of the Sc4–Y8 pairs at 3.29 Å, all of the Sc4–Y7 pairs at 3.36 Å and all of the Sc3–Sc4 pairs at 3.40 Å (no moment on La)", "energy_meV_per_magnetic_atom": 0}, {"order": "spins opposed in all of the Sc2–Y3 pairs at 3.11 Å, all of the Sc1–Y3 pairs at 3.28 Å, none of the Sc4–Y8 pairs at 3.29 Å and none of the Sc3–Sc4 pairs at 3.40 Å (0.2 μB on only half of the La)", "energy_meV_per_magnetic_atom": 0.9}]}, "structure": {"cell": {"a": 6.992, "b": 8.552, "c": 8.785, "alpha": 115.63, "beta": 100.18, "gamma": 101.2}, "sites": [["La", "1a", 0, 0, 0], ["La", "1a", 0.2907, 0.6814, 0.5657], ["Y", "1a", 0.0126, 0.8357, 0.307], ["Y", "1a", 0.1119, 0.5617, 0.9072], ["Y", "1a", 0.3902, 0.4144, 0.1625], ["Y", "1a", 0.4074, 0.238, 0.4451], ["Y", "1a", 0.5077, 0.0085, 0.0341], ["Y", "1a", 0.6107, 0.5655, 0.8956], ["Y", "1a", 0.7007, 0.116, 0.7213], ["Y", "1a", 0.9052, 0.2523, 0.4425], ["Sc", "1a", 0.2105, 0.1397, 0.7296], ["Sc", "1a", 0.5179, 0.8322, 0.2983], ["Sc", "1a", 0.7821, 0.6673, 0.5434], ["Sc", "1a", 0.8796, 0.4118, 0.159]], "relaxed_in": "r²SCAN", "starting_structure": "a calculated one from the Alexandria database"}, "ground_state": {"method": "r²SCAN", "program": "dft", "energy_above_hull_meV_per_atom": 82}, "notes_on_the_results": {"notes": ["By their coarse meshes of k-points, the list's energies can be several meV off.", "The magnetic order is undecided, since the lowest states are too close to rank with confidence. One of them has a net moment of 0.3 μB per formula unit, and the values are for another. Spins are parallel out to 3.14 Å, and opposed in all of the Sc4–Y8 pairs at 3.31 Å and in none of the Sc1–Y4 pairs at 3.38 Å. DFT often gives a metal weak moments that the real one lacks, so this one's may not be real.", "This is the lowest state found from 44 collinear starts. The list's distances and energies, per magnetic atom, are from rougher runs with fewer k-points, on the structure relaxed from parallel spins. With the two compared states relaxed and with the full k-points, this state lies 2.5 meV per magnetic atom below the state that parallel spins led to. Some spins of a parallel start turned over by themselves, so there is no relaxed parallel state to compare with. One of the rougher runs did end with its spins parallel (no moment on La, 0.2 μB on only 1/4 of the Y and 0.2 μB on only 1/4 of the Sc), at +2.2 on the list's scale. The list leaves out further states, from +1.1 up. The atoms that count as magnetic here are half of the La, half of the Y and half of the Sc."]}}